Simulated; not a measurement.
{"formula": "TmAgTe2", "space_group": "P-42_1m", "property": "Bader charges", "method": {"name": "r²SCAN+rVV10, with Bader's analysis of the density", "program": "our DFT code", "known_error": "In our tests on ten compounds of lanthanides with 4f in the core, our DFT code's charge on the lanthanide was 0.03 to 0.08 e higher than VASP's, and no other element's differed by more."}, "notes": ["A Bader charge is not an oxidation state: in a salt it's usually smaller, and in an alloy it also counts how the atoms share the space.", "Our own script averages the atoms' charges, and gives any maximum of the density on a bond between two like atoms of a non-metal or metalloid to those atoms.", "The values leave out spin–orbit coupling.", "The remaining notes are on the crystal's structure and ground state.", "Tm is calculated as trivalent, with its 4f electrons held in the core, so their moment and levels are left out. Its PAW file is pslibrary's, regenerated with an added f projector that was set by agreement with VASP.", "Tm's empty 4f level may really lie below the conduction band, and narrow the gap.", "r²SCAN+rVV10 puts Cu's and Ag's filled d levels too high, so such a compound's gap is typically 0.6 to 1.1 eV too narrow, and can close.", "The ground state's values with spin–orbit coupling are our DFT code's without it, plus the changes that VASP finds in r²SCAN, since our DFT code can't add it with our PAW files that hold 4f electrons in the core."], "structure": {"cell": {"a": 7.041, "c": 4.57}, "sites": [["Ag", "2a", 0, 0, 0], ["Tm", "2c", 0, 0.5, 0.1973], ["Te", "4e", 0.2023, 0.7023, 0.7096]], "relaxed_in": "r²SCAN+rVV10", "starting_structure": "a calculated one from the Materials Project"}, "values": {"mean_charges_e": {"Ag": 0.12, "Tm": 1.79, "Te": -0.96}, "mean_basin_volumes_Å3": {"Ag": 22.6, "Tm": 16.2, "Te": 37.2}}, "ground_state": {"method": "r²SCAN+rVV10", "program": "our DFT code", "energy_above_hull_meV_per_atom": 0, "magnetic_order_without_4f_moments": "none"}, "run_times": {"this_property": ["Our DFT code, r²SCAN+rVV10 single point with Bader charges (8 atoms, 160 k-points): 20 s on 4 vCPUs (AMD EPYC)."]}}